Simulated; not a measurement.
{"formula": "Cs2TeOF4", "space_group": "Cmcm", "property": "electric field gradients and quadrupole couplings", "method": {"name": "r²SCAN", "program": "dft", "known_error": "In our tests on 74 crystals, 83 quadrupole couplings of various elements lay typically 10% from the measured ones, and within 25% four times in five, though small ones can be far off."}, "notes": ["The gradients are for atoms at rest. Vzz is the tensor's principal value of largest size. A coupling is the size of eQVzz/h, for the isotope's tabulated quadrupole moment Q (Stone, IAEA, INDC(NDS)-0833, 2021). A site's number counts its element's sites in the structure's order.", "Spin–orbit coupling is left out, which can move the gradients at and beside Te. In our tests it moved some heavy elements' by next to nothing, and Bi's in Bi₂Se₃ by over half.", "The remaining notes are on the crystal's structure and ground state.", "The gap of a halide in r²SCAN is typically 25 to 35% too narrow, by our tests."], "values": {"sites": {"Cs1": {"Vzz_1e21_V_per_m2": -2.1, "asymmetry": 0.34, "isotope": "133Cs", "quadrupole_coupling_size_MHz": 0.174, "highest_NQR_line_MHz": 0.037}, "Cs2": {"Vzz_1e21_V_per_m2": 4.65, "asymmetry": 0.39, "isotope": "133Cs", "quadrupole_coupling_size_MHz": 0.386, "highest_NQR_line_MHz": 0.081}, "Te": {"Vzz_1e21_V_per_m2": -82.1, "asymmetry": 0.01}, "O": {"Vzz_1e21_V_per_m2": 12.7, "asymmetry": 0.06, "Vzz_axis": "along b (towards a neighbouring Te)", "isotope": "17O", "quadrupole_coupling_size_MHz": 7.88, "highest_NQR_line_MHz": 2.36}, "F": {"Vzz_1e21_V_per_m2": 9.1, "asymmetry": 0.28}}}, "structure": {"cell": {"a": 6.692, "b": 14.465, "c": 7.241}, "sites": [["Cs", "4c", 0, 0.0597, 0.25], ["Cs", "4c", 0, 0.741, 0.25], ["Te", "4c", 0, 0.3927, 0.25], ["O", "4c", 0, 0.2684, 0.25], ["F", "16h", 0.2242, 0.3901, 0.0507]], "relaxed_in": "r²SCAN", "starting_structure": "a measured one from the Crystallography Open Database"}, "ground_state": {"method": "r²SCAN", "program": "dft", "energy_above_hull_meV_per_atom": 0, "magnetic_order": "none"}, "notes_on_the_results": {"notes": ["By Löwdin's projections, O's p orbital along the axis of Vzz holds 1.42 electrons, and the two across it 1.77 each on average. These counts move charge from anions to cations, so they compare only between sites with like neighbours, and to about 0.03 electron. In our tests such counts followed large changes of a gradient, but not always those of about 10%."]}, "run_times": {"this_property": ["r²SCAN single point with electric field gradients (16 atoms, 120 k-points): 18 s on 4 vCPUs (AMD EPYC).", "r²SCAN single point (16 atoms, 120 k-points): 26 s on 4 vCPUs (AMD EPYC).", "Together these used 2.9 vCPU-minutes."]}}